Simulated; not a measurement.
{"formula": "La3YAg2", "space_group": "Pmc2_1", "property": "Bader charges", "method": {"name": "r²SCAN, with Bader's analysis of the density", "program": "our DFT code", "known_error": "In our tests on over 100 crystals, our DFT code's and VASP's mean charges of an element differed by 0.01 e in the median, and by about 0.3 e at most, in perchlorates, where our DFT code's match a calculation with all the electrons."}, "notes": ["Sites are numbered by element in the order of the structure's list, and are given only where an element's atoms differ by 0.05 e or more.", "A Bader charge is not an oxidation state: in a salt it's usually smaller, and in an alloy it also counts how the atoms share the space.", "Our own script averages the atoms' charges, and gives any maximum of the density on a bond between two like atoms of a non-metal or metalloid to those atoms.", "Electrons between the atoms, as in an electride, count as an atom's unless the density has a maximum there."], "structure": {"cell": {"a": 5.294, "b": 9.543, "c": 7.166}, "sites": [["La", "2a", 0, 0.0716, 0], ["La", "2a", 0, 0.3366, 0.3417], ["La", "2b", 0.5, 0.1653, 0.6578], ["Y", "2b", 0.5, 0.4366, 0.0067], ["Ag", "2a", 0, 0.3534, 0.7746], ["Ag", "2b", 0.5, 0.1617, 0.228]], "relaxed_in": "r²SCAN", "starting_structure": "a calculated one from the Alexandria database"}, "values": {"mean_charges_e": {"La": 0.94, "Y": 1.19, "Ag": -2.0}, "charges_of_unlike_sites_e": {"La1": 0.85, "La2": 0.99, "La3": 0.97, "Ag1": -2.04, "Ag2": -1.96}, "mean_basin_volumes_Å3": {"La": 28.3, "Y": 22.7, "Ag": 36.7}}, "ground_state": {"method": "r²SCAN", "program": "our DFT code", "energy_above_hull_meV_per_atom": 19, "magnetic_order": "none"}, "run_times": {"this_property": ["Our DFT code, r²SCAN single point with Bader charges (12 atoms, 240 k-points): 37 s on 16 vCPUs (AMD EPYC)."]}}